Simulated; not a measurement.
{"formula": "Au3In2Ge", "space_group": "Cmc2_1", "property": "relaxed structure and formation energy", "method": {"name": "r²SCAN", "program": "dft", "known_error": "On alloys and other crystals with few anions or none in our tests, it missed measured formation enthalpies by 0.05 eV per atom and volumes by 1.5% on average. Its competing phases and elements may have used any of our builds. Put on one zero, their energies agreed within 0.13 meV per atom in nine of ten, but about one magnetic run in fifty ended in another state."}, "notes": ["The values with spin–orbit coupling rest on a further run, with no atom moved. All the others leave it out.", "The hull is built from a list of measured and predicted phases of these elements, in the same method. Most of those were relaxed by a learned potential and then loosely by DFT, which in a few left the potential's cell as it was.", "In our tests the cohesive energies of 22 transition metals missed by 0.4 eV per atom on average, and a compound carries its elements' errors in proportion.", "The states at the Fermi level are averaged over about 0.1 eV.", "A label such as Au1 counts that element's sites, in the structure's order.", "The formation energy is relative to fcc Au, tetragonal In and diamond Ge.", "Our list of phases has no other structure of this formula, so none was compared."], "structure": {"cell": {"a": 15.908, "b": 5.654, "c": 5.61}, "sites": [["Au", "4a", 0, 0.2307, 0], ["Au", "8b", 0.1448, 0.2259, 0.3451], ["In", "8b", 0.1777, 0.2717, 0.8461], ["Ge", "4a", 0, 0.3007, 0.537]], "relaxed_in": "r²SCAN", "before_relaxation": {"source": "a calculated one from the Alexandria database", "space_group": "Cmc2_1", "cell": {"a": 15.946, "b": 5.699, "c": 5.575}, "sites": [["Au", "4a", 0, 0.1698, 0], ["Au", "8b", 0.1393, 0.188, 0.3647], ["In", "8b", 0.1794, 0.3085, 0.865], ["Ge", "4a", 0, 0.3587, 0.5523]]}}, "values": {"formation_energy_eV_per_atom": -0.093, "energy_above_hull_meV_per_atom": 94, "cohesive_energy_eV_per_atom": 3.25, "band_gap_eV": 0.0, "states_at_fermi_level_per_eV_per_atom": 0.37, "unenhanced_sommerfeld_coefficient_mJ_per_K2_per_mol_of_atoms": 0.87, "density_g_per_cm3": 11.76, "volume_Å3_per_atom": 21.02, "magnetic_order": "none", "formation_energy_with_spin_orbit_eV_per_atom": -0.095, "band_gap_with_spin_orbit_eV": 0.0, "states_at_fermi_level_with_spin_orbit_per_eV_per_atom": 0.37, "dimensions_of_bonding": 3, "is_polar": true, "nearest_neighbours_Å": {"Au–Ge": 2.58, "Au–In": 2.82}, "neighbours": {"Au1": "4 Ge (2 at 2.63 to 2.66 and 2 at 3.01 to 3.04 Å), 2 In at 2.96 Å and 2 Au at 3.01 Å", "Au2": "1 Ge at 2.58 Å, 5 In at 2.82 to 2.89 Å and 1 Au at 3.01 Å", "In": "6 Au at 2.82 to 2.96 Å and 1 Ge at 3.32 Å", "Ge": "6 Au (4 at 2.58 to 2.66 and 2 at 3.01 to 3.04 Å) and 2 In at 3.32 Å"}, "shortest_distances_of_other_pairs_Å": {"Ge–Ge": 3.6, "In–In": 3.64}, "lowest_mixture_of_other_formulas": [{"formula": "AuIn", "space_group": "Cmcm", "share_of_atoms": 0.524, "formation_energy_eV_per_atom": -0.28, "structure_is_from": "our own calculations"}, {"formula": "Au10In3", "space_group": "P6_3/m", "share_of_atoms": 0.309, "formation_energy_eV_per_atom": -0.131, "structure_is_from": "the Materials Project"}, {"formula": "Ge", "share_of_atoms": 0.167}], "energy_above_that_mixture_meV_per_atom": 94}, "notes_on_the_results": {"notes": ["DFT reaches this structure both by itself and after a learned potential has taken the relaxation's first steps. No distortion of lower symmetry was looked for, except any that an order of spins or orbitals brings, so the crystal may be unstable against one.", "No lower state came from starting with parallel spins."]}, "run_times": {"relaxation_and_ground_state": ["The learned potential PET-MAD, first guess at the structure, which DFT may not use (12 atoms): 13 s on 4 vCPUs (AMD EPYC).", "r²SCAN single point, 5 runs (12 atoms): from 30 s (160 k-points, light settings) to 59 s (160 k-points, spin-polarised, light settings) on 4 vCPUs (Intel Xeon), summing to 3.6 min.", "r²SCAN single point (12 atoms, 405 k-points): 21 s on 16 vCPUs (Intel Xeon).", "r²SCAN relaxation, 4 runs (12 atoms): from 13 s (75 k-points, 6 steps) to 85 s (405 k-points, 8 steps) on 16 vCPUs, summing to 2.4 min.", "r²SCAN single point with band energies (12 atoms, 200 k-points, bands at 168 k-points): 19 s on 16 vCPUs (AMD EPYC).", "r²SCAN single point with density of states (12 atoms, 90 k-points, 720-point k-mesh for the density of states): 29 s on 16 vCPUs (Intel Xeon).", "r²SCAN+SOC single point with density of states (12 atoms, 90 k-points, 720-point k-mesh for the density of states): 2.0 min on 16 vCPUs (Intel Xeon).", "Together these used 1.8 vCPU-hours."]}}